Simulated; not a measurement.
{"step": "Al(CH3)2(Cp)* → Al(CH3)2* + (Cp)*", "abbreviations": {"Cp": "cyclopentadienyl, C5H5"}, "face": "RhAl(110)", "about": "Part of a network of reactions for the thermal atomic layer deposition of RhAl on itself. The slab was cut from the crystal at rev-vdW-DF2's lattice (a = 2.990 Å), and is 6.4 Å thick, with its lowest 50% of atoms held and Al and Rh outermost. In rev-vdW-DF2 it had the lowest surface energy of 8 endings of 5 low-index faces that aren't polar, each in its smallest cell, at chemical potentials midway between those of the film's equilibria with its two neighbouring solids. In rev-vdW-DF2's tests of this slab with Cl, CO and an adatom, a finer k-mesh than the energies' moved an energy of adsorption by up to 0.04 eV (2.3%), a wider cell (where the site was the same) by 0.009 eV (0.5%), and more held layers by 0.06 eV (3.7%), where the percentages are of those energies' mean size.", "method": "Plane-wave PAW DFT in our DFT code. rev-vdW-DF2 made the structures and vibrations, from starts that learned potentials proposed, and r²SCAN+rVV10, optB88-vdW and RPBE are single points on those structures. optB88-vdW is close kin to rev-vdW-DF2, so their agreement shows little, and RPBE has no dispersion, so it binds large fragments too weakly. A star marks what is adsorbed. Each fragment is alone in its cell on a clean face, where a film that grows is crowded and rough. Energies are electronic, with no zero-point energy unless they say so. The slab is Al32Rh32, with its lowest 32 atoms held, in a cell of 1.01 nm² by 25 Å, with a dipole correction. Its k-mesh is 2×2 shifted for structures and 3×3 for energies, which are extrapolated from a Gaussian smearing of 0.2 eV. Each energy had a search for lower electronic states. rev-vdW-DF2's also tested for a magnet, and the other methods have spin only where it found one. Wavenumbers are with the slab held still, so by the reduced mass the stretch of a bond to one of its atoms is too low, by up to about half where that atom is much the lighter. Reactants and products are each at their lowest found, and apart, from runs that aren't among those timed here. Free molecules and solids were relaxed in rev-vdW-DF2 too, in cells and meshes of their own, and each method has one cutoff for them and the slab. Atoms count as bonded within 1.22 times the sum of their covalent radii plus 0.1 Å, and hollows of different stacking aren't told apart.", "search": "The learned potential PET-MAD began 32 scans, and refined the lowest, which it also tried at 24 other places. Another learned potential climbed from 32 copies of the lowest tops. DFT tried 2 of the lowest paths, and a lower one may exist. Moves between sites and conformers are taken to be faster than the step. One calculator jumped between all these structures, which is the likely cause of any warning on its trajectory's energy.", "known_errors": ["Against 15 barriers of small molecules on Ru, Rh, Ir and NiAl, derived from measurements (three are those of functionals that match molecular beams, one of them RPBE), the mean absolute error was 0.41 eV (46% of the mean size) in rev-vdW-DF2, 0.50 (55%) in r²SCAN+rVV10, 0.35 (39%) in optB88-vdW and 0.16 (18%) in RPBE. On average rev-vdW-DF2 put the 7 from the gas 0.56 eV (77%) too low, the 5 splittings on the surface 0.29 eV (31%) too low and the 3 recombinations 0.28 eV (22%) too high. In rev-vdW-DF2, 29 differences between them of over 0.2 eV (0.87 on average) were 58% off, and 86% had the right sign. So rev-vdW-DF2 missed our pass mark (0.2 eV and 25%, with differences under 50% off and 85% right in sign). RPBE met it. Trends between faces are barely tested. No measured case had a halogen, a precursor or a large ligand, or was on Mo or a silicide.", "In all 26 whole reactions that were checked against tabulated enthalpies (of metal halides, carbonyls and RuO₄), all four methods put the way from the gaseous precursor to the film too far uphill, by a mean 1.6 to 1.9 eV a molecule (47% to 57% of the mean size). Their spread doesn't show this error, and how it's shared among the steps is unknown.", "A random 162 steps were searched again on PET-MAD alone, about three times as hard and from another seed. In rev-vdW-DF2 its top was over 0.1 eV lower (about 14% of a typical barrier) in 24, and that much higher in 11. Only 10 of the lower ones were converged saddles that lead to the products, and those were at most 0.5 eV lower.", "As a test of the program alone, VASP made r²SCAN+rVV10 single points on the same structures for 1099 steps of smaller fragments without spin. Its barriers differed from our DFT code's by a mean 0.004 eV (0.6% of their mean size), and by at most 0.03."], "outcome": "On the lowest proposed path DFT couldn't converge this step's saddle, so the barrier is only an estimate, which may be too high or too low. The top is no stationary point: DFT relaxed it with its reacting coordinates held where PET-MAD's path was highest, and with springs on any other bond within the adsorbate that was about to part. ", "reaction_energy_eV": {"rev-vdW-DF2": 0.12, "r²SCAN+rVV10": 0.2, "optB88-vdW": 0.06, "RPBE": -0.16, "range": "0.36 eV, 267% of their mean size (0.14 eV without RPBE)", "signs": "differ, but only by RPBE's"}, "in_rev-vdW-DF2": {"apart": {"Al(CH3)2(Cp)*": "Al to 1 Al and 2 Rh; C to 1 Rh (×5); C to 1 Al", "Al(CH3)2*": "Al to 2 Al and 2 Rh; C to 1 Rh", "(Cp)*": "C to 1 Rh (×3)"}, "at_the_top": {"bonds_to_the_slab_Å": {"Al1–Rh(s)": [2.46], "Al1–Al(s)": [3.01], "C10–Al(s)": [2.12], "C12–Rh(s)": [2.29], "C14–Rh(s)": [2.29], "C16–Rh(s)": [2.31], "C18–Rh(s)": [2.29]}, "own_bonds_Å": {"Al1–C2": 1.99, "Al1–C6": 1.98, "C10–C12": 1.49, "C12–C14": 1.43, "C14–C16": 1.48, "C10–C18": 1.49, "C16–C18": 1.43}, "bader_charge_e": -0.21, "bader_charges_e": {"Al1": 2.09, "C2": -0.71, "C6": -0.69, "C10": -0.51, "C12": -0.11, "C14": -0.15, "C16": -0.15, "C18": -0.11}, "work_function_eV": {"clean": 5.05, "with_it": 4.5}, "d_band_centre_of_the_bonded_atoms_when_clean_eV": -1.61, "largest_move_of_a_slab_atom_Å": 0.2, "wavenumbers_cm-1": "15i 56 84 101 112 123 130 148 152 160 175 233 243 307 322 540 551 556 564 594 627 635 703 751 759 786 790 809 889 896 918 954 975 1032 1037 1159 1166 1195 1229 1293 1332 1363 1383 1385 1391 1400 2889 2904 2950 2959 2971 2973 3005 3081 3089 3101 3108", "structure_Å": "Al1 0.00 0.00 2.22; C2 -0.35 -1.75 3.10; H3 0.56 -2.38 3.11; H4 -0.66 -1.60 4.15; H5 -1.13 -2.35 2.60; C6 0.47 1.43 3.51; H7 1.52 1.29 3.79; H8 -0.12 1.37 4.44; H9 0.39 2.45 3.10; C10 -2.71 0.79 2.21; H11 -2.17 0.38 3.08; C12 -4.12 0.33 2.11; H13 -4.44 -0.63 2.51; C14 -4.98 1.47 2.03; H15 -6.01 1.47 2.40; C16 -4.14 2.68 2.04; H17 -4.52 3.64 2.40; C18 -2.78 2.27 2.13; H19 -2.00 2.91 2.55; Al(s) -2.17 0.44 0.18; Rh(s) 0.35 0.45 -0.18; Rh(s) -4.88 0.52 -0.05; Rh(s) -3.16 2.92 -0.04"}}, "notes": ["No barrier was sought between the gas and its adsorbed state."], "doubts": ["Some of these results are doubtful; see the notes after them."], "notes_on_the_results": {"doubts": ["Al(CH3)2(Cp)* has a ring that lies on the slab, and holds its Al by only one carbon, so it's well on the way to splitting."]}, "run_times": ["a search for a fragment's poses with the learned potential PET-MAD (83 atoms): 941 s on 16 vCPUs (Intel Xeon).", "a search for a step's saddles with the learned potential PET-MAD (83 atoms): 1,422 s on 16 vCPUs (Intel Xeon).", "rev-vdW-DF2 search for a saddle and its ends in our DFT code, with the learned potential PET-MAD choosing the steps, 2 runs (83 atoms): 713 to 1,411 s each on 16 vCPUs (Intel Xeon).", "rev-vdW-DF2 relaxation of a slab in our DFT code (64 atoms): 21 s on 16 vCPUs (AMD EPYC).", "rev-vdW-DF2 single point on a slab in our DFT code, with a search for lower electronic states, 3 runs (64 to 83 atoms): 12 to 174 s each on 16 vCPUs (AMD EPYC).", "r²SCAN+rVV10 single point on a slab in our DFT code, with a search for lower electronic states, 2 runs (64 to 83 atoms): 72 to 116 s each on 16 vCPUs (AMD EPYC).", "optB88-vdW single point on a slab in our DFT code, with a search for lower electronic states, 2 runs (64 to 83 atoms): 21 to 61 s each on 16 vCPUs (AMD EPYC).", "RPBE single point on a slab in our DFT code, with a search for lower electronic states, 2 runs (64 to 83 atoms): 18 to 32 s each on 16 vCPUs (AMD EPYC).", "searches for saddles and their ends with a learned potential, and not DFT (83 atoms): 43 s on one shared H100.", "rev-vdW-DF2 force constants of an adsorbate by finite differences in our DFT code, 4 runs (83 atoms): 276 to 621 s each on 16 vCPUs (AMD EPYC, Intel Xeon)."]}